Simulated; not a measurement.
{"property": "hyperfine couplings of a paramagnetic defect, as ESR and ENDOR would see them", "host": "bixbyite In₂O₃", "formula": "In2O3", "defect": "W on a site of In next to a vacancy of In", "symbol": "W_In–v_In", "charge": 1, "spin_S": "1/2", "lies_on": "site 1 of In's 2 kinds (6 O at a mean 2.18 Å in the crystal) and site 2 of In's 2 kinds (6 O at a mean 2.19 Å in the crystal)", "method": "Every coupling is calculated by DFT, and not measured, in the plane-wave PAW program VASP 6.6.1 (a patched build), with the tensors as in Szász, Hornos, Marsman and Gali (Phys. Rev. B 88, 075202). Each is under its method's name: the screened hybrid HSE06; DD-PBE0, an unscreened hybrid with a share of 1/ε∞ = 0.232 of exact exchange (with ε∞ from r²SCAN in our DFT code); the meta-GGA r²SCAN; or the GGA PBEsol. With less exact exchange a trapped carrier tends to spread further. The cell has 160 sites, on r²SCAN's lattice from our DFT code, with the Γ point alone, a cutoff of 400 eV and the PAW files In_d, O and W_sv_GW. The starting structure and the spin came from an earlier search over sites, shapes and spins, in r²SCAN and HSE06 in our DFT code. HSE06 relaxed it at that spin, aiming at forces under 0.05 eV/Å. Each method was then made self-consistent at that one structure and spin, from HSE06's orbitals. The contact term includes VASP's perturbative term for the core's polarisation at O, which VASP finds with a GGA's potential in every method. It leaves out the frozen core's polarisation at In and W. The calculation is scalar-relativistic, with no spin–orbit coupling, and so has no g shift and no orbital term. It has no vibrations either. Nuclear spins, moments and abundances are from EasySpin's table, after Stone (IAEA INDC(NDS)-0658 and 0650).", "lab_check": "For nuclei other than transition-metal guests' own, the method passed its check against 73 measured couplings of 45 centres: HSE06's median error in a coupling's size was 7%, with 65 within 30%. DD-PBE0's was 7%, r²SCAN's 10% and PBEsol's 19%. HSE06's median error in 16 measured quadrupole couplings' sizes was 8%, and 58 of 71 centres had the point group of their source's model. Signs weren't checked, and many of the measured values were read from abstracts or from others' tables. Another 8 measured centres have no finished calculation.", "known_error": "In tests in HSE06 on a few centres, the largest coupling of the atom with the most spin changed by up to 7% in a cell twice as large (5 centres, in SiC, AlN, Si₃N₄ and HfO₂), by up to 3% with a higher cutoff and finer grids (9 centres), and by under 1% when relaxed further (10). In the first two of those tests, weaker couplings changed by up to 11% and 6%. All of those were at the Γ point. For five more centres in smaller cells of InGaZnO₄, In₂O₃ and ZnO, three of them at a mean-value point, the higher cutoff and finer grids changed none by over 4%. In narrower gaps the spin reaches further, and the errors are larger: for Se⁺ in Si, in PBEsol, 512 sites on a mesh changed the nearest Si's coupling by about 20%, and a weaker one by over a factor of two. Each PAW file was tested on a few small radicals or free ions, against all-electron X2C in PySCF in the same functional, with the coupling's operator by our own code. Each isotope below has VASP's error in a for the worst test with s-like spin, and for the worst with pure p or d spin, whose a comes from polarisation alone, where there was such a test. Those errors are percentages of the all-electron HSE06 value, and a positive one lies on the side away from zero. With p or d spin, much of r²SCAN's and PBEsol's difference from HSE06 in a is this error in the core's treatment, so b and the atoms' spins compare the functionals more fairly. The field gradients weren't tested in that way. Quadrupole couplings of B, Zn, Ga, Ge and In may be somewhat off. Searching 61 defects again, with three times the random moves, found a lower state at 7 of their 183 stable charges (4%).", "definitions": "Couplings are for H = S·A·I, with the state's whole spin S, and include the sign of the isotope's magnetic moment. The isotropic part a is the contact term. The axial part b is half of the dipolar principal value of largest size, so an axial tensor has a + 2b along its axis and a − b across it. At g = 2, 28.0 MHz splits a line by 1 mT. Vzz is the electric field gradient's principal value of largest size, and η is |Vxx − Vyy|/|Vzz|. In the methods other than HSE06, b and Vzz are from the principal values whose axes lie nearest to HSE06's. An atom's spin is the net spin, in electrons, of all the space that is nearer to it than to any other atom, so a vacancy's is shared among its neighbours. The parts by angular momentum are those within its PAW sphere, which misses much of a diffuse orbital and can take in some of a neighbour's. Places are in Å from the defect's middle. They and the axes are in the Cartesian frame of the primitive cell below. A small v is a vacancy.", "notes": ["In the search this charge was never the lowest, at any Fermi level in the gap, so it would be seen only out of equilibrium, as after light or irradiation.", "No a is given in r²SCAN for W. In the other methods it may be well off too, through the PAW file. "], "structure_in_HSE06": {"in_words": "One W lies on a 6-fold site of In, with 6 O at 1.78 to 2.15 Å. A 6-fold site of In is empty, 3.37 Å from the W.", "atoms_as_element_x_y_z_spin": ["W -1.12 0.03 -1.25 0.00", "O -0.71 -1.21 -0.04 0.00", "O -2.62 0.74 -0.38 0.00", "O -0.21 1.45 -0.33 0.00", "O -2.47 -0.81 -2.37 0.00", "O -0.46 1.11 -2.78 0.00", "O 0.09 -1.34 -2.40 0.00", "O 2.54 -1.13 -0.29 0.00", "O 2.71 1.36 2.37 0.89", "O -0.32 1.10 2.80 0.00", "O 2.28 -1.60 2.75 0.02"]}, "spin_on_all_atoms_by_element": {"HSE06": {"In": -0.02, "O": 1.02, "W": 0.0}, "DD-PBE0": {"In": -0.02, "O": 1.02, "W": 0.0}, "r²SCAN": {"In": -0.02, "O": 1.02, "W": 0.0}, "PBEsol": {"In": -0.02, "O": 1.02, "W": 0.0}}, "isotopes": {"¹⁸³W": {"I": "1/2", "γ/2π_MHz/T": 1.796, "natural_abundance_percent": 14.31, "tests_on_radicals": {"with pure d spin": {"all_electron_a_in_HSE06_MHz": -355, "VASP's_error_percent": {"HSE06": 28, "r²SCAN": 46, "PBEsol": 16}}}}, "¹⁷O": {"I": "5/2", "γ/2π_MHz/T": -5.774, "Q_barn": -0.0256, "natural_abundance_percent": 0.038, "tests_on_radicals": {"with s-like spin": {"all_electron_a_in_HSE06_MHz": -275, "VASP's_error_percent": {"HSE06": 3, "r²SCAN": 15, "PBEsol": 6}}, "with pure p spin": {"all_electron_a_in_HSE06_MHz": -58.8, "VASP's_error_percent": {"HSE06": 5, "r²SCAN": 69, "PBEsol": 19}}, "VASP's_error_in_b_in_HSE06_percent": 2}}, "¹¹⁵In": {"I": "9/2", "γ/2π_MHz/T": 9.386, "Q_barn": 0.77, "natural_abundance_percent": 95.71, "tests_on_radicals": {"with s-like spin": {"all_electron_a_in_HSE06_MHz": 3007, "VASP's_error_percent": {"HSE06": -3, "r²SCAN": 0, "PBEsol": 1}}, "with pure p spin": {"all_electron_a_in_HSE06_MHz": -489, "VASP's_error_percent": {"HSE06": -3, "r²SCAN": 2, "PBEsol": -2}}, "VASP's_error_in_b_in_HSE06_percent": 0}}}, "about_the_shells": "No symmetry was imposed on the runs. The approximate point group has those of the crystal's operations that keep the nearby atoms within 0.07 Å (0.2 Å in a flexible network, if its bonds match), and the main spins and their couplings within 15%, in HSE06 or on a mesh if one was run. Spins and tensors are averaged over it, since the supercell and its k-point often have less symmetry than the defect. Where they split like nuclei by more than that, the group found is too low. A shell is the nuclei of one element that lie about as far from the defect's middle and whose principal values match within about 5% of the largest, by symmetry or by chance. Its values are their mean, and its place, neighbours and axis are those of one of them. Only the defect's own atoms, those with the most spin and the most strongly coupled are given, and none that lies nearly as close to the defect's image in the next cell. The values are for one frozen structure, whose spin can be gathered on fewer atoms than ESR finds. A real centre that hops or tunnels between like distortions shows their average, and one on another of the host's sites may differ.", "approximate_point_group": "C1", "shells": [{"nucleus": "¹⁸³W", "count": 1, "role": "the defect's own", "place_Å": "-1.12 0.03 -1.26", "from_the_nearest_atom_with_the_most_spin_Å": 5.44, "neighbours": "6 O at 1.78 to 2.15 Å", "spin_on_each_atom": {"HSE06": 0.0, "DD-PBE0": 0.0, "r²SCAN": 0.0, "PBEsol": 0.0}, "isotropic_a_MHz": {"HSE06": -0.01, "DD-PBE0": 0.0, "PBEsol": -0.11}, "axial_b_MHz": {"HSE06": 0.02, "DD-PBE0": 0.02, "r²SCAN": 0.02, "PBEsol": 0.02}, "principal_values_in_HSE06_MHz": [0.03, -0.03, -0.03]}, {"nucleus": "¹⁷O", "count": 1, "role": "the one with the most spin in HSE06", "place_Å": "2.71 1.36 2.37", "neighbours": "3 In at 2.16 to 2.30 Å", "spin_on_each_atom": {"HSE06": 0.891, "DD-PBE0": 0.884, "r²SCAN": 0.793, "PBEsol": 0.625}, "spin_in_its_sphere_in_HSE06": {"s": 0.012, "p": 0.704}, "isotropic_a_MHz": {"HSE06": -44.8, "DD-PBE0": -43.1, "r²SCAN": -90.3, "PBEsol": -20.7}, "core's_part_of_a_in_HSE06_MHz": 111, "axial_b_MHz": {"HSE06": -129, "DD-PBE0": -128, "r²SCAN": -117, "PBEsol": -89.7}, "principal_values_in_HSE06_MHz": [-302, 84.4, 83.8], "axis_of_b_in_HSE06": "0.23 0.69 0.69", "quadrupole_coupling_eQVzz/h_MHz": {"HSE06": -14.3, "DD-PBE0": -14.2, "r²SCAN": -12.4, "PBEsol": -8.44}, "η_in_HSE06": 0.18}, {"nucleus": "¹¹⁵In", "count": 1, "place_Å": "1.05 2.48 3.50", "from_the_nearest_atom_with_the_most_spin_Å": 2.3, "neighbours": "6 O at 2.07 to 2.30 Å", "spin_on_each_atom": {"HSE06": -0.006, "DD-PBE0": -0.006, "r²SCAN": -0.006, "PBEsol": -0.005}, "spin_in_its_sphere_in_HSE06": {"s": -0.006, "p": -0.005, "d": 0.002}, "isotropic_a_MHz": {"HSE06": -147, "DD-PBE0": -146, "r²SCAN": -167, "PBEsol": -138}, "axial_b_MHz": {"HSE06": -1.83, "DD-PBE0": -1.89, "r²SCAN": -2.39, "PBEsol": -2.16}, "principal_values_in_HSE06_MHz": [-150, -146, -144], "axis_of_b_in_HSE06": "0.97 0.23 0.04", "quadrupole_coupling_eQVzz/h_MHz": {"HSE06": 106, "DD-PBE0": 106, "r²SCAN": 96.9, "PBEsol": 89.3}, "η_in_HSE06": 0.53}, {"nucleus": "¹¹⁵In", "count": 1, "place_Å": "3.71 2.88 1.22", "from_the_nearest_atom_with_the_most_spin_Å": 2.16, "neighbours": "6 O at 2.11 to 2.22 Å", "spin_on_each_atom": {"HSE06": -0.006, "DD-PBE0": -0.006, "r²SCAN": -0.006, "PBEsol": -0.005}, "spin_in_its_sphere_in_HSE06": {"s": -0.005, "p": -0.007, "d": 0.001}, "isotropic_a_MHz": {"HSE06": -124, "DD-PBE0": -123, "r²SCAN": -132, "PBEsol": -131}, "axial_b_MHz": {"HSE06": -2.0, "DD-PBE0": -1.97, "r²SCAN": -2.13, "PBEsol": -1.61}, "principal_values_in_HSE06_MHz": [-128, -123, -120], "axis_of_b_in_HSE06": "0.71 0.44 -0.55", "quadrupole_coupling_eQVzz/h_MHz": {"HSE06": -107, "DD-PBE0": -107, "r²SCAN": -99.9, "PBEsol": -101}, "η_in_HSE06": 0.53}, {"nucleus": "¹¹⁵In", "count": 1, "place_Å": "3.34 -0.16 3.86", "from_the_nearest_atom_with_the_most_spin_Å": 2.22, "neighbours": "6 O at 2.10 to 2.27 Å", "spin_on_each_atom": {"HSE06": -0.006, "DD-PBE0": -0.006, "r²SCAN": -0.007, "PBEsol": -0.006}, "spin_in_its_sphere_in_HSE06": {"s": -0.003, "p": -0.006, "d": -0.001}, "isotropic_a_MHz": {"HSE06": -73.0, "DD-PBE0": -72.2, "r²SCAN": -80.3, "PBEsol": -93.8}, "axial_b_MHz": {"HSE06": -2.57, "DD-PBE0": -2.53, "r²SCAN": -2.74, "PBEsol": -2.37}, "principal_values_in_HSE06_MHz": [-78.1, -71.2, -69.7], "axis_of_b_in_HSE06": "-0.34 0.74 -0.57", "quadrupole_coupling_eQVzz/h_MHz": {"HSE06": 188, "DD-PBE0": 187, "r²SCAN": 167, "PBEsol": 150}, "η_in_HSE06": 0.99}, {"nucleus": "¹⁷O", "count": 1, "place_Å": "2.47 3.99 2.70", "from_the_nearest_atom_with_the_most_spin_Å": 2.66, "neighbours": "4 In at 2.16 to 2.22 Å", "spin_on_each_atom": {"HSE06": 0.056, "DD-PBE0": 0.058, "r²SCAN": 0.076, "PBEsol": 0.092}, "spin_in_its_sphere_in_HSE06": {"s": 0.001, "p": 0.052}, "isotropic_a_MHz": {"HSE06": -6.91, "DD-PBE0": -6.58, "r²SCAN": -9.02, "PBEsol": -2.05}, "core's_part_of_a_in_HSE06_MHz": 8.58, "axial_b_MHz": {"HSE06": -10.4, "DD-PBE0": -10.7, "r²SCAN": -13.3, "PBEsol": -14.9}, "principal_values_in_HSE06_MHz": [-27.6, 3.62, 3.29], "axis_of_b_in_HSE06": "-0.16 0.99 -0.03", "quadrupole_coupling_eQVzz/h_MHz": {"HSE06": -1.39, "DD-PBE0": -1.41, "r²SCAN": -1.53, "PBEsol": -1.42}, "η_in_HSE06": 0.92}, {"nucleus": "¹¹⁵In", "count": 1, "place_Å": "1.11 -0.03 6.35", "from_the_nearest_atom_with_the_most_spin_Å": 4.51, "neighbours": "6 O at 2.15 to 2.20 Å", "spin_on_each_atom": {"HSE06": 0.0, "DD-PBE0": 0.0, "r²SCAN": 0.0, "PBEsol": 0.001}, "spin_in_its_sphere_in_HSE06": {"s": -0.001, "d": 0.001}, "isotropic_a_MHz": {"HSE06": -20.9, "DD-PBE0": -21.1, "r²SCAN": -33.3, "PBEsol": -40.2}, "axial_b_MHz": {"HSE06": 1.08, "DD-PBE0": 1.13, "r²SCAN": 1.43, "PBEsol": 1.89}, "principal_values_in_HSE06_MHz": [-22.1, -21.9, -18.8], "axis_of_b_in_HSE06": "0.30 0.71 -0.64", "quadrupole_coupling_eQVzz/h_MHz": {"HSE06": 145, "DD-PBE0": 145, "r²SCAN": 136, "PBEsol": 140}, "η_in_HSE06": 0.16}, {"nucleus": "¹¹⁵In", "count": 1, "place_Å": "1.13 5.04 1.28", "from_the_nearest_atom_with_the_most_spin_Å": 4.15, "neighbours": "6 O at 2.13 to 2.22 Å", "spin_on_each_atom": {"HSE06": 0.0, "DD-PBE0": 0.0, "r²SCAN": 0.0, "PBEsol": 0.001}, "spin_in_its_sphere_in_HSE06": {"s": -0.001, "d": 0.001}, "isotropic_a_MHz": {"HSE06": -17.6, "DD-PBE0": -17.8, "r²SCAN": -25.0, "PBEsol": -28.3}, "axial_b_MHz": {"HSE06": 0.71, "DD-PBE0": 0.76, "r²SCAN": 0.93, "PBEsol": 1.25}, "principal_values_in_HSE06_MHz": [-18.5, -18.2, -16.2], "axis_of_b_in_HSE06": "0.71 -0.29 0.64", "quadrupole_coupling_eQVzz/h_MHz": {"HSE06": 166, "DD-PBE0": 166, "r²SCAN": 156, "PBEsol": 159}, "η_in_HSE06": 0.51}], "agreement_between_methods": {"about": "Each is against HSE06. The overlap is 1 − Σ|s − s′|/Σ(|s| + |s′|) over all atoms, and is 1 where their spins are the same. The counts and the mean are over the shells above that have a principal value of 5 MHz or more in HSE06, and the mean is of the changes' sizes, in the principal value whose axis lies nearest to that of HSE06's largest. DD-PBE0 has nearly HSE06's share of exact exchange in this host, so their agreement is little test.", "DD-PBE0": {"overlap_of_the_atoms'_spins": 0.99, "shells_with_the_same_sign_of_a": "7 of 7", "same_strongest_shell": true, "mean_change_in_the_largest_principal_value_percent": 1}, "r²SCAN": {"overlap_of_the_atoms'_spins": 0.9, "shells_with_the_same_sign_of_a": "7 of 7", "same_strongest_shell": true, "mean_change_in_the_largest_principal_value_percent": 24}, "PBEsol": {"overlap_of_the_atoms'_spins": 0.74, "shells_with_the_same_sign_of_a": "7 of 7", "same_strongest_shell": true, "mean_change_in_the_largest_principal_value_percent": 34}}, "host_crystal": {"space_group": "Ia-3", "primitive_cell_Å": ["5.0785 5.0785 5.0785", "5.0785 -5.0785 -5.0785", "-5.0785 5.0785 -5.0785"], "supercell_matrix": [[-1, 1, 0], [-1, -1, -2], [-1, -2, -1]], "nearest_image_Å": 14.4}, "run_times": ["a rough start in PBEsol or PBEsol+U, an HSE06 relaxation, and the couplings in HSE06 and then in the three other methods, in VASP (159 atoms): 6,444 s on 32 vCPUs (Intel Xeon)."]}